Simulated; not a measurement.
{"material": "amorphous Ge₂₅In₁₃Se₆₂", "family": "selector and phase-change alloys", "design": {"base": "Se", "second": "Ge", "second_percent": 25, "third": "In", "third_percent": 13, "fourth": null, "fourth_percent": 0}, "nominal_atomic_percent": {"Ge": 25.0, "In": 13.0, "Se": 62.0}, "method": "One cell of this glass, which learned potentials quenched from the melt and DFT then relaxed. One cell's values scatter about the glass's. The melts were cooled under a load, which was chosen to bring six trial glasses near their measured densities. So fast a quench leaves more disorder than a real glass has, and the composition may really crystallise or unmix. VASP then calculated the cells in r²SCAN+rVV10 at one k-point, without spin. A cell counts as relaxed if no force is over 0.15 eV/Å. A learned potential proposes how the ions follow a strain or a field, and directions in which it slides are pinned. That can leave one cell's modulus a fifth too high. The moduli are Voigt's averages, an upper bound. Neighbours are counted within 0.4 Å of the sum of their covalent radii but not across four-membered rings, and their means are over the atoms. The mean bond length averages each kind of bond's median. The formation energy is from the elements' crystals and molecules, whose runs had their own cutoff and k-meshes, with no correction. The electrons' responses are plain r²SCAN's. The spectrum is of independent electrons on a finer mesh, with the empty bands raised by HSE06's shift. Tauc's line is fitted where α is 100,000 to 400,000 per cm. The index is at 1550 nm, from that spectrum alone. The index leaves out the defects' absorption, below the Tauc gap or under 0.25 eV in r²SCAN. A nearly gapless cell's index can be a fifth from the others'.", "check_against_measurements": {"summary": "Against measurements on chalcogenide films and glasses, this method's mean error, and its root-mean-square error in a change, were: density 3% low and 4% (32 cases, and 1 with no value); Young's modulus 14% low and 20% (32 cases); index 7% high and 11% (18 cases); dielectric constant κ 4% high and 24% (8 cases, and 2 with no value); Tauc gap 22% low and 29% (27 cases). Over amorphous materials of all sorts, they were 1% high and 2% for 50 bond lengths, and 1% high and 13% for 53 coordination numbers. Between like materials the Tauc gap did no better than predicting no change. There were too few cases to judge dielectric constant κ. No formation energy or thermal conductivity was compared.", "properties": {"density": {"bar": "met", "least_change_taken_as_resolved": "10%"}, "Young's modulus": {"bar": "missed, with an error in a change of 20%, against a bar of 13% and 44% for predicting no change", "least_change_taken_as_resolved": "22%"}, "refractive index": {"bar": "missed, with an error in a change of 11%, against a bar of 3.5% and 22% for predicting no change", "least_change_taken_as_resolved": "13%"}, "mean bond length": {"bar": "missed, with an error in a change of 2.7% among films, against a bar of 2% and 22% for predicting no change", "least_change_taken_as_resolved": "4%"}, "mean coordination number": {"bar": "missed, with an error in a change of 13% (15% among films), against a bar of 10% and 69% for predicting no change", "least_change_taken_as_resolved": "17%"}}, "failed": {"Tauc gap, between like materials": "an error in a change of 29%, against a bar of 9% and 24% for predicting no change"}}, "atoms_in_the_cell": {"Ge": 25, "In": 14, "Se": 62}, "density_g_per_cm3": 4.756, "youngs_modulus_gpa": 24.724, "mean_coordination": 3.109, "mean_bond_length_angstrom": 2.52, "formation_energy_ev_per_atom": -0.326, "static_dielectric_constant": 13.272, "refractive_index": 2.707, "tauc_gap_ev": 1.251, "bulk_modulus_gpa": 18.73, "shear_modulus_gpa": 9.658, "electronic_dielectric_constant": 7.114, "hse06_gap_between_levels_at_gamma_ev": 1.315, "failures": [], "structure_from_the_learned_potential": {"cubic_cell_side_angstrom": 14.16, "positions_angstrom": {"Ge": [[7.417, 14.071, 8.243], [5.221, 5.283, 2.136], [14.151, 2.471, 9.0], [8.893, 13.99, 11.715], [3.835, 13.263, 1.612], [2.21, 10.49, 9.421], [7.645, 5.39, 5.984], [11.544, 11.131, 4.93], [6.877, 2.922, 3.345], [12.967, 3.844, 2.862], [8.665, 5.988, 13.561], [8.175, 7.333, 10.034], [14.153, 4.944, 6.666], [0.957, 1.338, 1.749], [7.531, 0.585, 5.692], [1.932, 5.724, 1.527], [6.065, 2.688, 10.617], [5.362, 11.224, 4.128], [3.412, 3.439, 9.399], [10.707, 10.341, 1.298], [2.759, 9.491, 5.897], [10.449, 2.037, 4.374], [0.47, 13.302, 10.99], [11.952, 14.104, 3.961], [11.645, 4.657, 13.894]], "In": [[6.148, 10.138, 10.405], [1.144, 12.209, 3.614], [10.844, 7.576, 7.223], [8.044, 11.51, 13.874], [2.879, 9.171, 2.339], [5.259, 13.165, 12.244], [11.353, 5.945, 10.695], [11.403, 14.041, 9.166], [11.882, 12.341, 12.601], [4.221, 6.952, 8.771], [4.242, 5.014, 12.854], [13.242, 7.556, 0.285], [0.2, 8.068, 8.411], [7.234, 8.882, 6.465]], "Se": [[11.072, 0.737, 11.739], [9.195, 11.633, 11.459], [3.447, 11.912, 5.365], [11.149, 10.234, 7.0], [7.164, 11.291, 5.633], [13.276, 12.799, 5.563], [13.36, 13.581, 2.08], [0.911, 10.479, 7.409], [9.438, 7.809, 11.975], [11.958, 9.616, 13.541], [8.117, 1.506, 10.026], [5.831, 12.768, 9.675], [0.455, 2.583, 3.862], [11.237, 4.288, 4.378], [5.612, 3.841, 8.576], [3.92, 1.685, 10.915], [13.395, 5.646, 12.611], [2.584, 12.763, 10.055], [2.361, 11.459, 1.178], [12.898, 12.013, 9.965], [0.989, 9.479, 4.095], [13.083, 7.089, 6.059], [1.873, 7.8, 0.296], [5.261, 9.056, 3.228], [3.719, 0.377, 13.809], [13.92, 6.058, 2.533], [12.002, 8.229, 9.588], [7.34, 5.316, 3.31], [9.231, 5.651, 8.768], [5.237, 2.957, 1.636], [8.501, 9.544, 1.356], [9.399, 12.761, 8.18], [8.791, 1.697, 2.633], [1.341, 8.885, 10.819], [5.848, 2.393, 5.362], [9.404, 2.055, 6.455], [3.311, 5.861, 3.447], [10.038, 4.137, 12.247], [10.675, 6.355, 1.044], [12.689, 1.402, 7.559], [7.427, 0.072, 13.532], [4.304, 9.689, 8.553], [2.724, 0.366, 3.287], [13.43, 4.745, 9.15], [8.26, 9.44, 8.897], [0.287, 1.556, 11.148], [12.282, 2.708, 0.876], [9.995, 12.704, 4.1], [2.255, 3.934, 0.087], [10.457, 12.627, 0.7], [2.028, 2.586, 7.723], [9.057, 7.416, 5.284], [5.32, 6.774, 0.322], [5.955, 7.227, 10.816], [6.007, 12.8, 2.421], [2.016, 6.563, 7.242], [2.775, 5.399, 10.633], [6.555, 3.831, 12.547], [0.201, 12.865, 13.237], [5.572, 10.64, 12.919], [5.593, 6.879, 6.431], [12.08, 9.662, 3.1]]}}, "structure_relaxed_by_dft": {"cubic_cell_side_angstrom": 14.268, "positions_angstrom": {"Ge": [[7.412, 0.13, 8.26], [5.373, 5.313, 2.098], [14.106, 2.513, 9.129], [8.77, 13.537, 11.227], [3.871, 13.368, 1.548], [2.221, 10.637, 9.41], [7.626, 5.62, 6.047], [11.624, 11.296, 5.21], [7.029, 2.933, 3.333], [13.126, 3.814, 2.896], [8.6, 5.683, 13.613], [8.143, 7.417, 10.181], [14.246, 5.057, 6.88], [0.995, 1.279, 1.75], [7.564, 0.541, 5.669], [2.027, 5.721, 1.539], [6.151, 2.948, 10.365], [5.373, 11.327, 4.086], [3.238, 3.557, 9.544], [10.948, 10.433, 1.52], [2.759, 9.501, 5.888], [10.557, 2.041, 4.373], [0.389, 13.37, 10.937], [12.133, 14.225, 4.033], [11.704, 4.599, 13.999]], "In": [[6.107, 10.374, 10.402], [1.178, 12.226, 3.624], [10.843, 7.748, 7.429], [8.349, 11.451, 13.919], [2.923, 9.211, 2.269], [5.502, 13.251, 12.49], [11.35, 5.958, 10.814], [11.461, 14.185, 9.253], [11.817, 12.575, 12.749], [4.294, 6.913, 8.769], [4.265, 5.07, 12.93], [13.194, 7.427, 0.464], [0.129, 8.196, 8.506], [7.297, 9.103, 6.578]], "Se": [[10.909, 0.602, 11.732], [9.816, 11.174, 11.728], [3.407, 11.952, 5.325], [11.216, 10.423, 7.288], [7.121, 11.503, 5.678], [13.472, 12.943, 5.651], [13.53, 13.579, 2.142], [0.933, 10.542, 7.374], [9.337, 7.661, 12.219], [12.685, 9.863, 14.248], [8.146, 1.914, 9.777], [5.864, 13.04, 9.805], [0.466, 2.492, 3.894], [11.383, 4.285, 4.398], [5.273, 4.159, 8.434], [4.12, 1.768, 10.823], [13.451, 5.655, 12.774], [2.572, 12.884, 10.096], [2.368, 11.548, 1.176], [13.049, 12.171, 9.718], [1.005, 9.468, 4.045], [13.091, 7.185, 6.243], [1.916, 7.744, 0.291], [5.324, 9.149, 3.191], [3.732, 0.33, 13.83], [14.14, 6.014, 2.647], [12.032, 8.284, 9.811], [7.448, 5.367, 3.359], [9.236, 5.758, 8.876], [5.452, 2.997, 1.553], [8.775, 9.54, 1.389], [9.341, 12.992, 8.294], [8.937, 1.702, 2.593], [1.287, 9.077, 10.829], [5.898, 2.352, 5.277], [9.397, 2.124, 6.387], [3.452, 5.86, 3.436], [10.168, 3.995, 12.294], [10.697, 6.273, 1.048], [12.479, 1.701, 7.682], [7.709, 14.035, 13.612], [4.303, 9.777, 8.557], [2.804, 0.365, 3.247], [13.537, 4.842, 9.378], [8.298, 9.562, 9.072], [0.279, 1.521, 11.22], [12.433, 2.684, 0.909], [10.137, 12.89, 4.31], [2.378, 3.879, 0.163], [10.602, 12.696, 0.897], [1.865, 2.694, 7.848], [9.121, 7.606, 5.399], [5.507, 6.795, 0.278], [5.898, 7.333, 10.862], [6.041, 12.871, 2.368], [2.011, 6.655, 7.359], [2.668, 5.514, 10.815], [6.601, 3.965, 12.414], [0.107, 12.816, 13.174], [5.769, 10.641, 12.965], [5.598, 7.136, 6.363], [11.963, 9.654, 3.541]]}}, "run_times": ["melt and quench on a learned NEP in LAMMPS, and an anneal on PET-MAD-S 1.6, 6 runs (96 to 102 atoms): 1,368 to 1,522 s each on 4 vCPUs (AMD EPYC).", "r²SCAN+rVV10 relaxation in VASP, 6 runs (96 to 102 atoms): 329 to 2,188 s each on 16 vCPUs (AMD EPYC, Intel Xeon).", "r²SCAN response to a field in VASP, 4 runs (96 to 102 atoms): 944 to 1,991 s each on 16 vCPUs (AMD EPYC, Intel Xeon).", "r²SCAN+rVV10 force constants in VASP, 4 runs (96 to 102 atoms): 372 to 718 s each on 16 vCPUs (AMD EPYC, Intel Xeon).", "r²SCAN+rVV10 elastic constants in VASP, 6 runs (96 to 102 atoms): 702 to 1,412 s each on 16 vCPUs (AMD EPYC, Intel Xeon).", "HSE06 levels in VASP, 4 runs (96 to 102 atoms): 135 to 265 s each on 16 vCPUs (AMD EPYC, Intel Xeon).", "r²SCAN optical spectrum in VASP, 4 runs (96 to 102 atoms): 388 to 986 s each on 16 vCPUs (AMD EPYC, Intel Xeon)."]}